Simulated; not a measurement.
{"formula": "In2Te3", "space_group": "I4_1md", "property": "point defect", "of": {"defect": "In vacancy"}, "method": {"name": "r²SCAN+rVV10 supercell at one k-point, searched from several starting structures in PBEsol, corrected for its size, and set against HSE06's band edges", "program": "VASP 6.6.1, with our DFT code for the band edges and the permittivity, and pydefect 0.10.1 for the correction"}, "notes": ["Charges from +1 to −3 were calculated, in a supercell of 50 atoms whose images lie 12.4 Å apart. There, at one mean-value k-point, away from Γ, VASP relaxed 31 defect structures with PBEsol, and then, with r²SCAN+rVV10, the best at each charge that the defect held. A relaxation stops, often at its first step in the second functional, once it is predicted to gain under 4 meV more in the first or 8 meV in the second, and that gain is counted. One that runs out of steps may have up to 50 meV left. The size correction (after Kumagai and Oba) uses a static permittivity of 8.1 to 9.8 by axis.", "The remaining notes are on the crystal's structure and ground state.", "The gap in r²SCAN+rVV10 is typically 20 to 30% too narrow, by our tests.", "With spin–orbit coupling a gap in r²SCAN+rVV10 is usually too narrow, so it needn't be nearer the real one than the gap without."], "caution": "Some of these results are doubtful; see the notes after them.", "structure": {"cell": {"a": 8.071, "c": 12.424}, "sites": [["In", "8b", 0, 0.2342, 0], ["Te", "4a", 0, 0, 0.6119], ["Te", "8b", 0, 0.2385, 0.2251]], "relaxed_in": "r²SCAN+rVV10", "starting_structure": "a calculated one from the Alexandria database"}, "values": {"host_band_gap_eV": 1.92, "stable_charges": [1, -1, -3], "further_charges_may_be_stable": true, "transition_levels": [{"charges": "+1/-1", "above_valence_band_eV": 0.73, "below_conduction_band_eV": 1.18}, {"charges": "-1/-3", "above_valence_band_eV": 1.35, "below_conduction_band_eV": 0.57}], "formation_energy_with_fermi_level_at_valence_band_top_eV": {"+1": 0.63, "0": 1.36, "-1": 2.09, "-3": 4.78}, "formation_energy_with_fermi_level_in_mid_gap_eV": 1.13, "growth_for_these_energies": {"favours_the_defect": "most", "chemical_potentials_from_elements_at_0_K_eV": {"In": -0.96}, "in_equilibrium_with": ["the phases into which the crystal would decompose, in its place", "solid In₇Te₁₀ from the Materials Project", "solid In₂Te₅ (structure by analogy)"]}, "capture_of_a_carrier": {"charge_before": 1, "captures": "electron", "zero_phonon_line_eV": 1.18, "relaxation_energy_eV": 0.84, "mean_phonon_energy_meV": 14, "huang_rhys_factor": 58.0, "classical_barrier_to_nonradiative_capture_eV": 0.03, "emission_peak_if_radiative_eV": null, "emission_width_at_300_K_eV": null}}, "ground_state": {"method": "r²SCAN+rVV10", "program": "our DFT code", "energy_above_hull_meV_per_atom": 39, "magnetic_order": "none"}, "notes_on_the_results": {"notes": ["Aligned by the mean electrostatic potential, HSE06's valence-band top lies 0.21 eV below r²SCAN+rVV10's, and its conduction-band bottom 0.22 eV above r²SCAN+rVV10's, whose gap is 1.48 eV with the supercell's settings. These values leave out spin–orbit coupling, which narrows the ground state's gap by 0.21 eV. Unless it is said below, a deep level stays put while those edges move, so its depth changes by that edge's shift.", "The level (+1/−1) takes more than one electron at once, but there the charge 0 lies 0.00 eV higher, so near that a negative U isn't shown. The level (−1/−3) takes more than one electron at once (negative U), and there the charge −2 lies 0.11 eV higher with its hole self-trapped (and its self-interaction taken out).", "At a charge of −3, one In atom nearby moves 1.4 Å towards the site, and then has 4 Te at 2.77 to 2.87 Å. At a charge of −1, one Te atom nearby moves 1.2 Å towards the site, and then has 1 Te at 2.78 Å and 1 In at 2.79 Å, while one other Te atom moves 1.0 Å towards the site. At a charge of +1, one Te atom nearby moves 1.2 Å towards the site, and then has 1 Te at 2.77 Å and 1 In at 2.78 Å, while 3 other Te atoms move 0.8 to 1.0 Å, and 4 atoms have between them formed 2 Te–Te bonds of 2.77 to 2.81 Å.", "These energies put the crystal 33 meV per atom above its competing phases of other formulas, so it is taken as level with them, which narrows the chemical potentials' range or fixes them.", "At a charge of +1 the defect can capture an electron from the conduction-band bottom, which frees 1.18 eV. The atoms then move, by 9.2 amu^½ Å in mass-weighted distance, and give 0.84 eV to phonons, so the emission peaks at 0.34 eV. Of that relaxation, 0.06 eV is the correction for the cell's size, mostly for the ions' polarisation beyond it. The motion and its forces are only those within the cell. By the forces that set off that motion, the phonons' mean energy is 14 meV, and so the Huang–Rhys factor is 58. That makes the band 0.26 eV wide at half its height in the cold, and 0.50 eV at 300 K. The two states' parabolas cross 0.03 eV up, which is the classical barrier to capture without light. Any error in HSE06's gap passes into these energies. This capture is at the level (+1/0), 0.74 eV above the valence-band top and 1.18 eV below the conduction-band bottom. That isn't among the levels above, since the state at a charge of 0 misses being stable by 0.00 eV where it comes nearest. In that state, with one unpaired electron and 85% of the atoms' spin on two Te, one Te atom nearby moves 1.2 Å towards the site, and then has 1 In at 2.78 Å and 1 Te at 2.79 Å, while one other Te atom moves 1.0 Å towards the site. Stiff modes rule the phonons' mean energy, so the Huang–Rhys factor is a lower bound. By these energies so much of what the capture frees goes to phonons that it would hardly give light, so its peak and width are only for information. In our tests in GaN, this method's emission peaks were 0.15 to 0.9 eV too low.", "At a charge of +1 and −1 at least one starting structure didn't settle, or rearranged the whole cell, and is left out. At a charge of −1 or above, the vacancy's holes can bond the anions around it in many ways. So further starting structures brought those anions together, or moved one towards the empty site. The most promising new structures, if any, were also relaxed in r²SCAN+rVV10, and count where it finds them clearly lower. A still lower one isn't ruled out.", "With the Fermi level at the valence-band top, the formation energy is 3.54 eV at a charge of −2. By these runs that charge is never stable.", "With the Fermi level less than 0.32 eV below the conduction-band bottom its energy is below zero, so it would form until it had pushed the Fermi level back.", "The size correction reaches 1.7 eV, so the energy at a charge of −3 is less sure. Only the nearest neighbours are listed, so longer bonds may be left out.", "The remaining notes are on the crystal's structure and ground state.", "The crystal lies 39 meV per atom above another structure of this formula, one from our own calculations in space group Cc."], "on_the_method": {"known_error": "This sort of defect wasn't checked systematically, but donors' levels deeper than 0.1 eV were 0.4 eV from measured ones on average, and anion vacancies' 0.6 eV; formation energies were 0.5 eV off for Schottky and Frenkel pairs, nearly all in halides, and a like calculation of neutral oxygen vacancies was 0.8 eV off."}}, "run_times": {"this_property": ["Our DFT code, r²SCAN single point, 2 runs (10 atoms): 11 s (3×3×3 k-mesh) and 19 s (5×5×5 k-mesh) on 4 vCPUs (AMD EPYC).", "Our DFT code, r²SCAN single point with band energies, 2 runs (10 atoms, 3×3×3 k-mesh): 14 s (bands at 8 k-points) and 30 s (bands at 37 k-points) on 4 vCPUs (AMD EPYC).", "Our DFT code, HSE06 single point with band energies (10 atoms, 3×3×3 k-mesh, bands at 1 k-point): 50 s on 16 vCPUs (AMD EPYC).", "Our DFT code, r²SCAN single point with band energies (10 atoms, 75 k-points, bands at 4 k-points): 13 s on 4 vCPUs (AMD EPYC).", "Our DFT code, r²SCAN DFPT Γ-point phonons, permittivity and Born charges with their ground state (10 atoms, 75 k-points, further k-points of its own for the field's response): 72 s on 16 vCPUs (AMD EPYC).", "pydefect, finite-size charge corrections, 40 runs: 2 to 4 s each on 4 vCPUs, summing to 1.8 min.", "Its runs, timed or not, include those on the perfect crystal, and any on an element, but not those behind its hull of competing phases."]}}